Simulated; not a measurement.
{"formula": "Ba3CaFe2O9", "space_group": "P6_3/mmc", "property": "refractive index and optical absorption", "method": {"name": "r²SCAN+U by independent particles, moved to HSE06's gap, without excitons, local fields, phonons or spin–orbit coupling", "program": "dft", "known_error": "We have no test on magnets, and in our tests on 54 other crystals with direct gaps over 1.2 eV, it missed the refractive index measured below the gap by 3% on average."}, "notes": ["In a magnet one shift for all transitions is crude, and those within an ion's own shell, which colour many such crystals, are missing.", "The onsets share the error of HSE06's gap. In our tests on 44 magnetic insulators of 3d metals, HSE06 missed the measured gap, mostly an edge of absorption, by 0.7 eV on average, and was usually too wide.", "The remaining notes are on the crystal's structure and ground state.", "In our tests on oxides, the gap in r²SCAN with a U missed measured ones by 0.5 eV on average, and was about as often too wide as too narrow.", "r²SCAN+U can choose the wrong magnetic order, or give one to a crystal that really has none."], "values": {"refractive_index_at_long_wavelengths": 2.33, "electronic_permittivity": 5.43, "refractive_index_at_589_nm": 2.52, "refractive_index_at_589_nm_by_polarisation": {"across c": 2.47, "along c": 2.61}, "birefringence_at_long_wavelengths": 0.096, "birefringence_at_589_nm": 0.141, "abbe_number": 7.5, "onset_of_direct_absorption_at_1_per_μm_eV": 2.96, "onset_above_band_gap_eV": 0.23, "onset_of_direct_absorption_at_10_per_μm_eV": 3.16, "direct_absorption_at_589_nm_per_μm": 0, "efficiency_of_an_ideal_solar_cell_0.5_μm_thick_by_direct_absorption_percent": 4.8}, "structure": {"cell": {"a": 5.798, "c": 14.208}, "sites": [["Ba", "2b", 0, 0, 0.25], ["Ba", "4f", "1/3", "2/3", 0.092], ["Ca", "2a", 0, 0, 0], ["Fe", "4f", "1/3", "2/3", 0.6584], ["O", "6h", 0.5237, 0.0474, 0.25], ["O", "12k", 0.1821, 0.3642, 0.5918]], "relaxed_in": "r²SCAN+U (U = 2.5 eV on Fe)", "starting_structure": "a guess, made by putting other elements into another crystal's structure, and relaxing or resizing it with learned potentials"}, "ground_state": {"method": "r²SCAN+U", "program": "dft", "energy_above_hull_meV_per_atom": 0, "magnetic_order": "antiferromagnetic"}, "notes_on_the_results": {"notes": ["Every transition is moved up by 1.08 eV, which makes the least direct gap 2.88 eV, as in HSE06. The band gap in HSE06 is 2.73 eV, and without phonons nothing is absorbed between the two.", "The transition across r²SCAN+U's least direct gap, at Γ, is forbidden or nearly so: its Kane energy 2|p|²/m is under 0.01 eV. The first transition at that point whose mean Kane energy is 1 eV or more lies 1.01 eV higher.", "Some polarisation reaches 1 per μm at 2.95 eV, and at 3.03 eV all of them do, a spread of 0.08 eV. By axis, it is first reached at 2.95 eV across c and 3.03 eV along c.", "Up to 10 eV, the mean ε₂, smoothed, has peaks of 7.8 at 4.0 eV, 7.6 at 5.1 eV, 5.1 at 6.0 eV and 5.4 at 7.4 eV.", "Sunlight (AM1.5G) offers 3.7 mA/cm² above the band gap of 2.73 eV, of which a film 500 nm thick on a mirror, with no reflection at its front, absorbs 2.2 by direct transitions. With only the radiative loss of a perfect absorber with that gap, a film's efficiency would be 4.8%."]}, "run_times": {"this_property": ["HSE06 single point with band energies (30 atoms, 32 k-points, bands at 2 k-points, spin-polarised): 2.5 min on 16 vCPUs (AMD EPYC).", "r²SCAN+U single point with independent-particle optics, 2 runs (30 atoms, 147 k-points, spin-polarised): 69 s (1 k-point for the optics, 103 empty bands) and 26 min (149 empty bands) on 16 vCPUs (AMD EPYC).", "Together these used 7.9 vCPU-hours."]}}